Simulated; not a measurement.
{"formula": "C15H9I2N", "space_group": "P-1", "property": "refractive index and optical absorption", "method": {"name": "r²SCAN+rVV10 by independent particles, moved to HSE06's gap, without excitons, local fields, phonons or spin–orbit coupling", "program": "dft", "known_error": "In our tests on three crystals of molecules or rare-gas atoms the refractive index was 6 to 9% too high, partly because their relaxed cells are denser than the measured ones."}, "notes": ["Local fields, which are strong in a molecule or a molecular ion, would lower the index most along its bonds, and can halve the birefringence. If p, d or f levels of I form a band edge, spin–orbit coupling mixes them, which can brighten a weak or forbidden transition, though not one that parity forbids, and can shrink the spread between polarisations.", "The onsets rest on HSE06's gap, which is too narrow in such crystals, and leave out excitons, which lower a real edge and so take back much of that error, or reverse it. In our two tests, that gap lay 0.3 and 0.4 eV above the measured edge of absorption.", "Coordinates of k are in the reciprocal axes of the conventional cell.", "The remaining notes are on the crystal's structure and ground state.", "In a crystal of molecules, the gap in r²SCAN+rVV10 was typically 35 to 45% narrower than by G₀W₀ in our tests."], "caution": "Some of these results are doubtful; see the notes after them.", "structure": {"cell": {"a": 7.977, "b": 9.525, "c": 10.103, "alpha": 105.12, "beta": 97.01, "gamma": 113.4}, "sites": [["C", "2i", 0.0234, 0.2637, 0.3124], ["C", "2i", 0.0392, 0.2107, 0.5364], ["C", "2i", 0.036, 0.8286, 0.3513], ["C", "2i", 0.0663, 0.1483, 0.7534], ["C", "2i", 0.0556, 0.7639, 0.5767], ["C", "2i", 0.0784, 0.5763, 0.8108], ["C", "2i", 0.0785, 0.7233, 0.8132], ["C", "2i", 0.1752, 0.5661, 0.9289], ["C", "2i", 0.1784, 0.8603, 0.9349], ["C", "2i", 0.2086, 0.2755, 0.3254], ["C", "2i", 0.223, 0.2232, 0.5333], ["C", "2i", 0.2482, 0.1632, 0.7505], ["C", "2i", 0.2742, 0.7027, 0.0501], ["C", "2i", 0.2772, 0.8504, 0.0527], ["C", "2i", 0.3249, 0.1995, 0.6425], ["H", "2i", 0.0064, 0.1194, 0.8391], ["H", "2i", 0.0007, 0.47, 0.7164], ["H", "2i", 0.1767, 0.8412, 0.349], ["H", "2i", 0.1709, 0.4505, 0.9272], ["H", "2i", 0.178, 0.9748, 0.9383], ["H", "2i", 0.3281, 0.1448, 0.8336], ["H", "2i", 0.3463, 0.692, 0.1423], ["H", "2i", 0.3555, 0.9584, 0.1461], ["H", "2i", 0.4639, 0.2098, 0.6371], ["N", "2i", 0.3043, 0.2578, 0.4277], ["I", "2i", 0.319, 0.7621, 0.5755], ["I", "2i", 0.3521, 0.3351, 0.1686]], "relaxed_in": "r²SCAN+rVV10", "starting_structure": "a measured one from the Crystallography Open Database"}, "values": {"refractive_index_at_long_wavelengths": 1.96, "electronic_permittivity": 3.83, "refractive_index_at_589_nm": 2.04, "refractive_index_at_589_nm_by_polarisation": {"at 38° from b": 1.76, "at 6° from a": 2.09, "at 17° from c": 2.24}, "birefringence_at_long_wavelengths": 0.403, "birefringence_at_589_nm": 0.48, "abbe_number": 15, "onset_of_direct_absorption_at_1_per_μm_eV": 3.65, "onset_above_band_gap_eV": 0.12, "onset_of_direct_absorption_at_10_per_μm_eV": 3.88, "direct_absorption_at_589_nm_per_μm": 0, "efficiency_of_an_ideal_solar_cell_0.5_μm_thick_by_direct_absorption_percent": 0.7}, "ground_state": {"method": "r²SCAN+rVV10", "program": "dft", "energy_above_hull_meV_per_atom": 260, "magnetic_order": "none"}, "notes_on_the_results": {"notes": ["Every transition is moved up by 0.71 eV, which makes the least direct gap 3.55 eV, as in HSE06. That is also its band gap, to within 0.02 eV.", "The transition across r²SCAN+rVV10's least direct gap, at the zone-boundary point k = (0.5, 0, 0), is forbidden or nearly so: its Kane energy 2|p|²/m is under 0.01 eV. The first transition at that point whose mean Kane energy is 1 eV or more lies 0.53 eV higher.", "Some polarisation reaches 1 per μm at 3.63 eV, and at 3.91 eV all of them do, a spread of 0.28 eV. The first polarisation lies at 24° from c and the last at 36° from b, 84° apart.", "Up to 11 eV, the mean ε₂, smoothed by 0.1 eV, has peaks of 3.7 at 4.1 eV, 4.6 at 5.3 eV and 2.9 at 9.4 eV.", "Spin–orbit coupling, which is left out, narrows the least direct gap by 0.11 eV, and may move the onsets by as much."]}, "run_times": {"this_property": ["HSE06 single point with band energies (54 atoms, 18 k-points, bands at 6 k-points): 56 s on 32 vCPUs (Intel Xeon).", "r²SCAN+rVV10 single point with independent-particle optics (54 atoms, 36 k-points, 255 bands, k·p interpolation between the k-points): 95 s on 16 vCPUs (Intel Xeon).", "r²SCAN+rVV10 single point with independent-particle optics (54 atoms, 36 k-points, 1 k-point for the optics, 81 empty bands): 48 s on 16 vCPUs (Intel Xeon).", "Together these used 68 vCPU-minutes."]}}